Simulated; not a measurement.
{"formula": "CaIrSiO6", "space_group": "P-31c", "property": "orbital make-up of the electronic states", "method": {"name": "r²SCAN, with Löwdin's projections of the states", "program": "our DFT code", "known_error": "In our tests on 61 crystals, our DFT code and VASP agreed within 0.05 eV on a centre and 1 point on a share nine times in ten, but another choice of orbitals often changes a share by 10 to 60% of itself, and typically moves a centre by 0.1 eV, or by 0.3 for an early metal's d and 0.7 for a metal's p."}, "notes": ["Our DFT code projects the states on free atoms' orbitals, made orthogonal by Löwdin's method, and our own script averages over energy, so counts and shares are approximate.", "A shell's centre is the mean energy of the middle 80% of its filled states, over all its element's atoms, and its marks are the means around their 10% and 90% points. Its count includes its share of the bonds, so a formally empty shell has one too.", "What a shell has below the lowest energy that is counted, as in the 2s bands of N, O and F, is left out, so its count can be short.", "Energies are from the valence-band top, and states are counted down to −12 eV. A shell may have gaps between its marks, so its centre is a mean and needn't be a level. Weight in a distant band can pull a mark far out, and the centre too.", "The shares of the highest filled and the lowest empty state are means over any states that are degenerate with them. Those within 0.3 eV can differ, since a flatter band nearby can outweigh that state.", "The rest of the states lies in shells that aren't named, such as most elements' outer s, or in no orbital, as between the atoms. Most metals' empty p shells aren't projected on, so their neighbours' counts and shares take in part of that weight.", "The empty d shell of Ca is projected on for the shares, and not for the counts.", "The d shell of Ca is wide enough to take in part of the neighbours' states, so its weight in the filled states can be too high.", "These states are calculated without spin–orbit coupling, which would split Ir 5d.", "The remaining notes are on the crystal's structure and ground state.", "The magnetic orders were compared without spin–orbit coupling, which is strong on Ir, and can change which is lowest.", "r²SCAN can choose the wrong magnetic order, or give one to a crystal that really has none."], "caution": "The crystal's structure or ground state is in some doubt; see the notes after the results.", "structure": {"cell": {"a": 4.924, "c": 10.038}, "sites": [["Ca", "2b", 0, 0, 0], ["Ir", "2c", "1/3", "2/3", 0.25], ["Si", "2d", "2/3", "1/3", 0.25], ["O", "12i", 0.0218, 0.3805, 0.65]], "relaxed_in": "r²SCAN", "starting_structure": "a calculated one from the Alexandria database"}, "values": {"filled_shells": {"Ir 5d": {"electrons_per_atom": 6.1, "centre_eV": -4.78, "lower_mark_eV": -7.3, "upper_mark_eV": -0.5}, "Si 3p": {"electrons_per_atom": 0.8, "centre_eV": -5.47, "lower_mark_eV": -7.2, "upper_mark_eV": -2.6}, "O 2p": {"electrons_per_atom": 5.0, "centre_eV": -3.39, "lower_mark_eV": -6.7, "upper_mark_eV": -1.1}}, "shares_within_0.3_eV_of_the_valence_band_top_percent": {"O 2p": 63, "Ir 5d": 34, "Ca 3d": 1, "Si 3p": 1, "the rest": 2}, "shares_within_0.3_eV_of_the_conduction_band_bottom_percent": {"Ir 5d": 49, "O 2p": 46, "Ca 3d": 1, "Si 3p": 1, "the rest": 3}, "shares_of_the_highest_filled_state_percent": {"O 2p": 65, "Ir 5d": 33, "Ca 3d": 1, "the rest": 1}, "shares_of_the_lowest_empty_state_percent": {"Ir 5d": 51, "O 2p": 44, "Ca 3d": 2, "Si 3p": 1, "the rest": 3}}, "ground_state": {"method": "r²SCAN", "program": "our DFT code", "energy_above_hull_meV_per_atom": 73, "magnetic_order": "antiferromagnetic", "kind_of_order_is_decided_in_this_method": false}, "notes_on_the_results": {"notes": ["The remaining notes are on the crystal's structure and ground state.", "The magnetic order is undecided, since the states that were compared may fill their orbitals differently.", "Without a U, the gap in r²SCAN of a compound with moments on an open d shell can be several times too narrow."]}, "run_times": {"this_property": ["Our DFT code, r²SCAN single point with density of states, 2 runs (36 atoms, 72 k-points, 462-point k-mesh for the density of states, spin-polarised): 84 to 89 s each on 16 vCPUs (AMD EPYC).", "Of these, the runs added for the analysis of the shells (methods run: r²SCAN) used 22 vCPU-minutes.", "Of these, the runs added for the analysis of the band edges (methods run: r²SCAN) used 24 vCPU-minutes.", "A calculation may also rest on runs that weren't added for it."]}}